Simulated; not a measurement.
{"material": "amorphous SiO₂/largely crystalline HfO₂ with an oxide layer of 75% Zr and 25% Y", "family": "dipole layers between amorphous silica and largely crystalline hafnia", "design": {"dopant": "Y", "codopant": "Zr", "share": 75}, "added_cations_1e14_per_cm2": {"Y": 1.81, "Zr": 5.44}, "method": "Learned potentials made this structure. NEP89 quenched the two films, and PET-MAD relaxed them, and then, with every mass set to 25 u, melted the middle of the stack at 5000 K, held it at 3200 K for 4.5 ps, cooled it to 1400 K in 9 ps and then to 100 K, and relaxed it. r²SCAN at 500 eV (PAW, Γ point, dipole correction) then relaxed it for up to 12 steps, towards 0.12 eV/Å. Atoms tagged 0 stayed where the potentials put them, and those tagged 2 moved as one body. The undoped stacks' and crystalline oxides' values were calculated beforehand in the DFT code, with the same PAW files. A threshold shift is the vacuum step of a blank, which is the same stack with a layer of HfO₂, less this stack's.", "check_against_measurements": "This method missed its check: for six elements, differences between mean shifts were 0.32 V off, where 0.25 was allowed and predicting no change gives 0.44. That supports a large change's direction, and not its size. The other quantities are unchecked. Measured with Y alone, in other stacks: −0.14 V for 0.1 nm of its oxide, and −0.22 V for 0.7 nm (Zheng et al., IEEE Transactions on Electron Devices, 2022). No measured shift was compared for Zr.", "limits": "There is no silicon channel, gate metal or fixed charge, and the layer was put at the interface by hand. The potentials have no explicit long-range electrostatics. PET-MAD's energies favour large dipoles more than r²SCAN's do, so it probably exaggerates differences between layers. The slab's free faces can set its gap. The melt's height is fixed by an assumed volume for each oxide, which the added thickness mostly repeats.", "note": "This is one small glass. Its step scatters from glass to glass by 0.6 to 1.2 V, depending on the layer, so only the mean of many is a prediction. A state's shares are as the DFT code divides it among the atoms, and another division would give other shares.", "zero_of_the_shifts": "The blank only adds HfO₂ to HfO₂, which should shift nothing, yet its vacuum step lies 0.26 ± 0.05 V from that of the stack with no layer, for an unknown cause. So the zero of these shifts is unsure by about that much, and those from the blank were mostly more negative than the measured ones. This layer's mean shift is negative from the blank and positive from the stack with no layer, so the calculation doesn't show which way it moves a threshold.", "threshold_shift_of_all_cells_V": {"mean": -0.12, "standard_error": 0.061, "cells": 127, "mean_from_the_stack_with_no_layer": 0.141}, "r2SCAN": {"vacuum_step_hafnia_less_silica_eV": -1.348, "slab_gap_eV": 4.125, "highest_filled_state_shares": {"Si": 0.0, "O": 0.94, "Hf": 0.03, "Y": 0.01, "Zr": 0.02}, "lowest_empty_state_shares": {"Si": 0.01, "O": 0.36, "Hf": 0.03, "Y": 0.01, "Zr": 0.59}, "threshold_shift_V": -0.673, "largest_force_left_eV_per_angstrom": 0.101, "dopants": {"Y": {"effective_coordination_number": 5.25, "oxygen_bond_angstrom": 2.244, "share_of_its_oxygens_on_Si": 0.27, "share_of_its_oxygens_on_Hf": 0.64}, "Zr": {"effective_coordination_number": 5.42, "oxygen_bond_angstrom": 2.082, "share_of_its_oxygens_on_Si": 0.38, "share_of_its_oxygens_on_Hf": 0.5}}, "Si_O_Si_bridges": 43, "oxygens_on_one_Si": 10, "O_O_bonds": 0}, "structure_from_the_learned_potentials": {"cell_angstrom": [10.5, 10.5, 29.0], "elements": "Si O Si O Si O Si Si O O O Si O Si O O O Si O O O O Si O Si O O O O Si O O O O O O Si Si Si Si Si O O O O O Si O O O O O O O O O Si O O O Si Si O O O Si O Si O O Si Si O O Hf Hf O O Hf O Hf O O O O Hf Hf O Hf O Hf O O Hf O O O O O Hf O Hf O O O O Hf O O O O Hf O O Hf O O Hf Hf O O Hf O Hf Hf O Hf O O O Hf O O O Hf O O O O O O Hf Hf O O Y O Zr Zr Y O Zr O Zr O O O O O O O Zr O O O Zr O", "tags": "01010000111111011111110110011001001011101000011110000010000101001101001012122112212112211222111221112121111122121111221112221212122122122212122211111111111111111111111", "positions_angstrom": [[3.743, 9.258, 7.347], [5.743, 3.095, 11.277], [0.996, 9.025, 6.506], [2.058, 0.502, 12.607], [5.669, 6.847, 7.513], [3.729, 0.395, 7.561], [1.188, 6.043, 6.186], [9.689, 3.949, 5.955], [9.725, 9.05, 12.565], [4.142, 9.709, 11.464], [8.627, 3.895, 12.761], [8.777, 1.194, 9.434], [0.656, 8.428, 10.476], [3.676, 5.485, 11.502], [6.398, 7.084, 8.938], [10.216, 6.146, 12.331], [6.439, 4.635, 13.397], [7.776, 5.317, 12.712], [0.256, 4.762, 10.027], [9.201, 10.416, 10.32], [8.806, 4.651, 16.023], [2.108, 5.797, 11.603], [3.985, 4.706, 6.308], [4.914, 1.782, 16.303], [0.67, 5.116, 11.553], [5.349, 4.508, 5.382], [6.988, 3.467, 7.216], [9.011, 2.424, 10.521], [1.243, 2.684, 17.977], [10.188, 5.199, 8.621], [9.614, 4.097, 7.582], [3.581, 1.848, 10.901], [8.946, 6.193, 8.905], [3.477, 3.138, 6.546], [4.467, 6.916, 11.509], [4.702, 2.614, 8.628], [5.363, 3.585, 12.799], [9.651, 8.982, 10.943], [4.491, 2.988, 10.191], [4.295, 1.884, 7.243], [9.598, 2.82, 11.989], [2.595, 9.152, 6.198], [4.532, 5.652, 7.558], [8.241, 4.316, 5.25], [0.747, 9.041, 8.116], [3.913, 4.52, 10.204], [4.564, 8.358, 12.321], [8.379, 8.101, 10.477], [3.468, 8.258, 13.501], [8.18, 1.117, 6.211], [0.695, 7.567, 5.839], [9.844, 1.242, 8.221], [0.072, 10.287, 6.018], [0.232, 5.026, 5.369], [2.063, 0.016, 10.019], [2.716, 5.594, 5.783], [6.854, 4.629, 6.064], [5.634, 1.477, 6.431], [7.288, 1.22, 8.622], [5.211, 2.301, 13.779], [9.772, 1.103, 6.569], [5.522, 1.212, 14.952], [5.046, 8.304, 7.011], [3.22, 8.6, 8.74], [7.479, 5.793, 11.175], [7.754, 6.76, 9.853], [6.85, 6.189, 6.574], [1.722, 9.076, 9.385], [0.929, 5.877, 7.797], [10.278, 2.436, 5.771], [2.986, 0.392, 11.299], [7.044, 1.832, 7.126], [6.396, 10.086, 17.949], [2.83, 2.978, 21.738], [2.539, 6.238, 16.315], [1.581, 6.47, 23.324], [5.684, 4.724, 23.748], [9.204, 6.635, 17.872], [2.584, 9.972, 19.634], [0.435, 4.721, 23.75], [1.582, 2.972, 23.324], [3.949, 1.21, 20.097], [8.079, 2.971, 21.738], [3.913, 10.09, 18.084], [9.224, 1.209, 20.05], [9.493, 8.22, 22.22], [6.831, 2.972, 23.325], [1.272, 4.596, 16.402], [2.46, 2.942, 19.708], [0.437, 8.221, 23.744], [4.244, 8.224, 22.22], [5.358, 9.974, 21.934], [3.904, 4.726, 20.07], [5.125, 4.664, 18.312], [1.385, 8.22, 19.979], [0.437, 1.222, 23.747], [8.078, 6.475, 21.738], [6.608, 4.757, 19.904], [6.251, 7.978, 16.081], [5.087, 8.406, 17.986], [2.878, 4.726, 23.696], [7.806, 6.366, 19.562], [0.107, 6.469, 21.934], [4.01, 4.486, 12.765], [3.947, 8.294, 19.996], [9.166, 8.163, 20.073], [7.744, 9.916, 19.561], [1.394, 4.734, 19.508], [0.109, 2.972, 21.934], [2.828, 9.972, 21.736], [1.169, 9.927, 18.057], [9.494, 4.72, 22.221], [2.4, 0.958, 15.201], [6.677, 5.959, 17.695], [10.438, 1.118, 18.397], [10.254, 1.534, 15.763], [8.129, 1.226, 23.696], [1.58, 9.971, 23.321], [10.496, 8.289, 18.512], [3.825, 2.934, 18.245], [6.729, 1.222, 19.863], [9.494, 1.223, 22.22], [5.686, 1.222, 23.75], [6.83, 6.473, 23.323], [7.821, 3.022, 19.601], [2.879, 8.222, 23.695], [2.611, 6.518, 19.663], [2.878, 1.224, 23.689], [6.648, 8.084, 19.415], [8.125, 4.724, 23.693], [4.244, 4.724, 22.221], [9.197, 4.756, 19.914], [8.129, 8.223, 23.696], [8.078, 9.974, 21.739], [0.011, 4.517, 17.96], [5.358, 2.973, 21.936], [2.829, 6.473, 21.738], [5.687, 8.225, 23.747], [1.348, 6.762, 17.909], [0.105, 9.971, 21.934], [9.224, 2.884, 18.071], [4.246, 1.222, 22.218], [6.832, 9.973, 23.325], [5.358, 6.474, 21.933], [0.896, 9.3, 14.656], [2.788, 2.88, 16.293], [0.56, 3.556, 12.105], [2.976, 9.409, 15.009], [5.264, 1.262, 18.412], [8.642, 2.66, 15.094], [1.314, 6.774, 14.832], [7.948, 6.426, 16.176], [7.14, 0.849, 14.943], [0.672, 0.668, 14.122], [8.776, 8.25, 15.299], [9.17, 9.912, 18.139], [8.197, 6.385, 13.872], [6.42, 3.025, 18.079], [4.956, 10.202, 14.731], [4.045, 6.507, 18.224], [3.476, 8.13, 16.405], [10.228, 7.543, 13.891], [1.379, 1.17, 19.922], [3.984, 4.781, 16.367], [9.599, 1.65, 13.113], [6.922, 9.121, 14.659], [6.076, 8.522, 12.957]]}, "structure_after_r2SCAN": {"cell_angstrom": [10.5, 10.5, 29.0], "elements": "Si O Si O Si O Si Si O O O Si O Si O O O Si O O O O Si O Si O O O O Si O O O O O O Si Si Si Si Si O O O O O Si O O O O O O O O O Si O O O Si Si O O O Si O Si O O Si Si O O Hf Hf O O Hf O Hf O O O O Hf Hf O Hf O Hf O O Hf O O O O O Hf O Hf O O O O Hf O O O O Hf O O Hf O O Hf Hf O O Hf O Hf Hf O Hf O O O Hf O O O Hf O O O O O O Hf Hf O O Y O Zr Zr Y O Zr O Zr O O O O O O O Zr O O O Zr O", "tags": "01010000111111011111110110011001001011101000011110000010000101001101001012122112212112211222111221112121111122121111221112221212122122122212122211111111111111111111111", "positions_angstrom": [[3.743, 9.258, 7.347], [5.617, 3.184, 11.191], [0.996, 9.025, 6.506], [1.903, 0.307, 12.514], [5.669, 6.847, 7.513], [3.729, 0.395, 7.561], [1.188, 6.043, 6.186], [9.689, 3.949, 5.955], [9.715, 9.136, 12.525], [4.041, 9.639, 11.354], [8.386, 3.781, 12.632], [8.762, 1.17, 9.408], [0.65, 8.417, 10.466], [3.475, 5.444, 11.399], [6.398, 7.084, 8.938], [9.959, 6.122, 12.046], [6.247, 4.649, 13.337], [7.598, 5.202, 12.565], [0.262, 4.617, 9.965], [9.159, 10.358, 10.241], [8.684, 4.447, 15.752], [1.936, 5.804, 11.59], [3.985, 4.706, 6.308], [4.496, 1.503, 15.963], [0.524, 5.067, 11.493], [5.349, 4.508, 5.382], [6.988, 3.467, 7.216], [8.984, 2.369, 10.496], [0.765, 2.426, 17.543], [10.188, 5.199, 8.621], [9.614, 4.097, 7.582], [3.521, 1.794, 10.92], [8.946, 6.193, 8.905], [3.477, 3.138, 6.546], [4.315, 6.833, 11.301], [4.702, 2.614, 8.628], [5.191, 3.597, 12.717], [9.637, 8.965, 10.897], [4.354, 2.964, 10.161], [4.295, 1.884, 7.243], [9.474, 2.772, 11.986], [2.595, 9.152, 6.198], [4.532, 5.652, 7.558], [8.241, 4.316, 5.25], [0.747, 9.041, 8.116], [3.633, 4.431, 10.129], [4.418, 8.246, 12.164], [8.366, 8.033, 10.543], [3.28, 8.103, 13.293], [8.18, 1.117, 6.211], [0.695, 7.567, 5.839], [9.844, 1.242, 8.221], [0.072, 10.287, 6.018], [0.232, 5.026, 5.369], [2.001, 0.043, 9.925], [2.716, 5.594, 5.783], [6.854, 4.629, 6.064], [5.634, 1.477, 6.431], [7.288, 1.22, 8.622], [5.077, 2.242, 13.584], [9.772, 1.103, 6.569], [5.28, 1.054, 14.668], [5.046, 8.304, 7.011], [3.22, 8.6, 8.74], [7.318, 5.708, 11.053], [7.732, 6.733, 9.84], [6.85, 6.189, 6.574], [1.718, 9.067, 9.372], [0.929, 5.877, 7.797], [10.278, 2.436, 5.771], [2.894, 0.328, 11.249], [7.044, 1.832, 7.126], [5.954, 9.775, 17.532], [2.369, 2.66, 21.273], [2.268, 5.929, 15.898], [1.12, 6.152, 22.859], [5.223, 4.406, 23.283], [8.839, 6.361, 17.515], [2.143, 9.684, 19.164], [-0.027, 4.402, 23.286], [1.12, 2.654, 22.859], [3.499, 0.874, 19.645], [7.618, 2.653, 21.273], [3.455, 9.812, 17.558], [8.783, 0.934, 19.554], [9.032, 7.902, 21.755], [6.37, 2.654, 22.86], [0.981, 4.317, 16.021], [1.981, 2.669, 19.258], [-0.024, 7.902, 23.28], [3.782, 7.906, 21.755], [4.897, 9.656, 21.47], [3.46, 4.412, 19.645], [4.745, 4.346, 17.916], [0.968, 7.915, 19.56], [-0.025, 0.904, 23.282], [7.617, 6.157, 21.273], [6.182, 4.431, 19.493], [5.993, 7.692, 15.752], [4.65, 8.102, 17.619], [2.416, 4.407, 23.231], [7.396, 6.038, 19.128], [-0.354, 6.15, 21.47], [3.824, 4.466, 12.68], [3.538, 8.025, 19.504], [8.736, 7.854, 19.644], [7.32, 9.595, 19.118], [0.966, 4.482, 19.052], [-0.352, 2.654, 21.469], [2.366, 9.653, 21.272], [0.761, 9.592, 17.599], [9.033, 4.402, 21.756], [1.989, 0.694, 15.014], [6.354, 5.562, 17.258], [10.026, 0.767, 17.858], [9.861, 0.913, 15.629], [7.667, 0.908, 23.231], [1.119, 9.652, 22.856], [10.101, 7.982, 18.088], [3.396, 2.66, 17.852], [6.283, 0.9, 19.445], [9.033, 0.905, 21.755], [5.224, 0.904, 23.285], [6.368, 6.155, 22.858], [7.414, 2.667, 19.133], [2.417, 7.904, 23.23], [2.173, 6.196, 19.201], [2.417, 0.906, 23.224], [6.247, 7.741, 18.969], [7.664, 4.405, 23.228], [3.782, 4.405, 21.756], [8.774, 4.374, 19.405], [7.668, 7.905, 23.231], [7.617, 9.656, 21.274], [-0.432, 4.214, 17.46], [4.896, 2.655, 21.471], [2.367, 6.155, 21.273], [5.225, 7.907, 23.282], [1.008, 6.537, 17.428], [-0.356, 9.653, 21.469], [8.738, 2.513, 17.469], [3.785, 0.904, 21.754], [6.371, 9.654, 22.86], [4.896, 6.156, 21.468], [0.787, 8.913, 14.542], [2.431, 2.64, 15.89], [0.395, 3.566, 12.162], [2.815, 9.27, 14.818], [4.818, 0.955, 18.013], [8.394, 2.34, 15.116], [1.032, 6.361, 14.405], [7.646, 6.197, 15.832], [6.88, 0.69, 14.796], [0.335, 0.242, 13.903], [8.553, 8.087, 15.127], [8.736, 9.571, 17.719], [8.073, 6.265, 13.688], [6.01, 2.695, 17.646], [4.745, 10.06, 14.348], [3.67, 6.157, 17.823], [3.255, 7.773, 16.016], [10.038, 7.366, 13.706], [0.949, 0.863, 19.426], [3.697, 4.476, 15.915], [9.448, 1.589, 13.082], [6.72, 8.96, 14.495], [5.946, 8.341, 12.77]]}, "run_times": ["melt and quench of 2 cells with the learned potential PET-MAD, 64 runs (167 atoms): 2,131 to 6,857 s each on 4 vCPUs (AMD EPYC, Intel Xeon).", "r²SCAN relaxation, 127 runs (167 atoms): 118 to 1,053 s each on 16 vCPUs (AMD EPYC, Intel Xeon).", "HSE06 single point, 4 runs (167 atoms): 379 to 1,100 s each on 16 vCPUs (AMD EPYC)."]}